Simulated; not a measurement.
{"material": "amorphous Sb₅₃Ge₉Te₃₈", "family": "selector and phase-change alloys", "design": {"base": "Sb", "second": "Ge", "second_percent": 9, "third": "Te", "third_percent": 38, "fourth": null, "fourth_percent": 0}, "nominal_atomic_percent": {"Ge": 9.0, "Sb": 53.0, "Te": 38.0}, "method": "One cell of this glass, which learned potentials quenched from the melt and DFT then relaxed. One cell's values scatter about the glass's. The melts were cooled under a load, which was chosen to bring six trial glasses near their measured densities. So fast a quench leaves more disorder than a real glass has, and the composition may really crystallise or unmix. VASP then calculated the cells in r²SCAN+rVV10 at one k-point, without spin. A cell counts as relaxed if no force is over 0.15 eV/Å. A learned potential proposes how the ions follow a strain or a field, and directions in which it slides are pinned. That can leave one cell's modulus a fifth too high. The moduli are Voigt's averages, an upper bound. Neighbours are counted within 0.4 Å of the sum of their covalent radii but not across four-membered rings, and their means are over the atoms. The mean bond length averages each kind of bond's median. The formation energy is from the elements' crystals and molecules, whose runs had their own cutoff and k-meshes, with no correction. The electrons' responses are plain r²SCAN's. The spectrum is of independent electrons on a finer mesh, with the empty bands raised by HSE06's shift. Tauc's line is fitted where α is 100,000 to 400,000 per cm. The index is at 1550 nm, from that spectrum alone. The index leaves out the defects' absorption, below the Tauc gap or under 0.25 eV in r²SCAN. A nearly gapless cell's index can be a fifth from the others'.", "check_against_measurements": {"summary": "Against measurements on chalcogenide films and glasses, this method's mean error, and its root-mean-square error in a change, were: density 3% low and 4% (32 cases, and 1 with no value); Young's modulus 14% low and 20% (32 cases); index 7% high and 11% (18 cases); dielectric constant κ 4% high and 24% (8 cases, and 2 with no value); Tauc gap 22% low and 29% (27 cases). Over amorphous materials of all sorts, they were 1% high and 2% for 50 bond lengths, and 1% high and 13% for 53 coordination numbers. Between like materials the Tauc gap did no better than predicting no change. There were too few cases to judge dielectric constant κ. No formation energy or thermal conductivity was compared.", "properties": {"density": {"bar": "met", "least_change_taken_as_resolved": "10%"}, "Young's modulus": {"bar": "missed, with an error in a change of 20%, against a bar of 13% and 44% for predicting no change", "least_change_taken_as_resolved": "22%"}, "refractive index": {"bar": "missed, with an error in a change of 11%, against a bar of 3.5% and 22% for predicting no change", "least_change_taken_as_resolved": "13%"}, "mean bond length": {"bar": "missed, with an error in a change of 2.7% among films, against a bar of 2% and 22% for predicting no change", "least_change_taken_as_resolved": "4%"}, "mean coordination number": {"bar": "missed, with an error in a change of 13% (15% among films), against a bar of 10% and 69% for predicting no change", "least_change_taken_as_resolved": "17%"}}, "failed": {"Tauc gap, between like materials": "an error in a change of 29%, against a bar of 9% and 24% for predicting no change"}}, "atoms_in_the_cell": {"Ge": 9, "Sb": 52, "Te": 37}, "density_g_per_cm3": 5.978, "youngs_modulus_gpa": 28.545, "mean_coordination": 2.898, "mean_bond_length_angstrom": 2.852, "formation_energy_ev_per_atom": 0.066, "refractive_index": 5.81, "tauc_gap_ev": 0.363, "bulk_modulus_gpa": 21.443, "shear_modulus_gpa": 11.167, "hse06_gap_between_levels_at_gamma_ev": 0.508, "failures": ["It gave no response to a field. Its gap in r²SCAN is under 0.25 eV, which is too narrow for a finite field."], "structure_from_the_learned_potential": {"cubic_cell_side_angstrom": 14.616, "positions_angstrom": {"Ge": [[2.787, 2.138, 7.337], [11.603, 2.541, 11.478], [7.876, 12.63, 5.09], [2.141, 11.195, 6.216], [7.24, 8.021, 6.466], [8.922, 10.592, 4.157], [12.923, 11.562, 13.826], [10.758, 4.897, 1.582], [7.006, 4.195, 1.654]], "Sb": [[8.094, 8.065, 0.375], [13.22, 12.337, 6.222], [8.231, 1.743, 6.779], [9.846, 8.689, 5.868], [7.134, 14.397, 3.194], [1.135, 0.06, 7.347], [4.065, 11.45, 1.217], [14.062, 2.563, 10.465], [12.395, 4.066, 3.517], [1.51, 7.009, 6.136], [2.823, 0.644, 13.874], [14.585, 9.279, 13.997], [1.638, 3.614, 5.412], [13.638, 7.906, 11.676], [13.474, 5.334, 9.566], [0.06, 11.119, 2.491], [0.938, 12.99, 4.637], [0.153, 1.865, 14.34], [5.967, 3.886, 7.277], [7.328, 10.323, 8.285], [9.044, 3.526, 0.06], [1.703, 7.337, 0.638], [11.662, 14.266, 4.768], [10.227, 10.344, 8.204], [5.661, 6.234, 0.438], [12.619, 8.167, 1.515], [10.671, 3.166, 7.473], [11.113, 14.525, 0.458], [4.404, 10.281, 5.133], [7.039, 6.947, 3.967], [7.739, 12.621, 1.048], [7.086, 8.054, 10.461], [5.298, 0.859, 10.207], [3.037, 6.913, 11.268], [0.284, 12.619, 10.857], [4.504, 3.744, 4.672], [1.99, 1.672, 3.199], [10.649, 5.256, 5.523], [10.822, 11.668, 2.604], [9.349, 5.962, 13.043], [2.035, 10.84, 12.405], [3.908, 3.378, 14.055], [4.022, 3.365, 9.396], [10.272, 0.403, 10.604], [5.855, 12.224, 6.772], [13.24, 0.374, 8.742], [8.888, 14.193, 13.242], [4.847, 11.78, 11.345], [12.894, 1.825, 6.25], [9.218, 11.514, 12.096], [1.364, 8.982, 10.24], [11.874, 2.555, 14.136]], "Te": [[4.338, 6.487, 3.134], [2.406, 0.45, 11.136], [1.988, 9.143, 3.007], [13.365, 14.277, 12.643], [4.191, 7.766, 6.718], [9.968, 8.341, 10.316], [12.59, 10.135, 4.467], [9.688, 13.615, 6.745], [6.771, 10.099, 12.848], [9.838, 7.239, 2.56], [1.587, 3.862, 1.441], [12.874, 6.319, 6.974], [1.624, 12.592, 0.426], [6.903, 9.78, 2.65], [1.701, 5.634, 8.645], [5.365, 13.48, 14.287], [2.616, 12.559, 8.447], [7.716, 6.061, 8.136], [10.6, 10.248, 0.089], [0.295, 9.469, 6.944], [13.985, 6.425, 3.376], [14.085, 0.602, 2.203], [6.674, 5.631, 12.034], [4.761, 1.041, 5.989], [7.88, 4.046, 4.144], [12.591, 10.802, 11.228], [12.322, 5.938, 14.345], [4.255, 13.051, 3.529], [9.652, 1.305, 2.535], [6.223, 1.942, 12.629], [8.051, 1.984, 9.616], [3.856, 8.465, 13.763], [0.933, 5.569, 12.601], [7.547, 12.669, 10.029], [4.341, 9.768, 9.431], [10.546, 4.781, 10.614], [5.297, 2.241, 1.64]]}}, "structure_relaxed_by_dft": {"cubic_cell_side_angstrom": 14.815, "positions_angstrom": {"Ge": [[2.852, 2.008, 7.046], [11.703, 2.557, 11.792], [7.934, 12.709, 5.177], [2.2, 11.476, 6.365], [7.436, 7.972, 6.531], [8.965, 10.61, 4.335], [13.354, 11.94, 0.257], [11.044, 4.801, 1.632], [7.147, 4.336, 1.546]], "Sb": [[8.334, 8.348, 0.631], [13.49, 12.67, 6.228], [7.982, 1.913, 6.953], [10.058, 8.62, 5.859], [7.187, 14.484, 3.203], [0.978, 0.174, 7.545], [4.082, 11.273, 1.242], [14.101, 2.621, 10.595], [12.576, 3.994, 3.733], [1.804, 7.149, 6.334], [3.49, 1.282, 13.855], [14.811, 9.967, 13.797], [1.86, 3.525, 5.043], [13.614, 8.478, 11.627], [13.605, 5.468, 9.777], [0.22, 11.608, 2.576], [1.081, 13.44, 4.854], [14.808, 1.226, 14.296], [6.014, 4.114, 7.234], [7.393, 10.19, 8.242], [9.226, 3.516, 0.053], [1.507, 7.865, 0.328], [11.724, 14.554, 4.908], [10.264, 10.379, 8.176], [5.851, 6.536, 0.488], [12.8, 8.085, 1.827], [10.497, 3.234, 7.697], [11.181, 14.724, 0.574], [4.51, 10.458, 5.415], [7.128, 6.875, 4.063], [7.838, 12.71, 1.004], [7.056, 8.347, 10.682], [5.18, 0.659, 10.196], [3.095, 6.943, 11.175], [0.235, 12.763, 10.823], [4.759, 3.625, 4.412], [2.032, 1.539, 2.884], [10.714, 5.212, 5.654], [10.782, 11.875, 2.792], [9.634, 6.076, 13.41], [2.141, 11.014, 12.17], [3.37, 4.165, 14.364], [4.022, 3.197, 9.183], [10.416, 0.468, 10.717], [5.997, 12.358, 7.026], [13.105, 0.386, 9.065], [9.012, 14.29, 13.574], [5.701, 12.443, 11.492], [12.782, 1.854, 6.599], [9.702, 11.648, 12.343], [1.304, 8.989, 10.258], [12.209, 2.468, 14.416]], "Te": [[4.382, 6.472, 3.438], [2.421, 0.589, 11.34], [1.882, 9.309, 2.805], [13.353, 13.875, 12.935], [4.288, 7.984, 7.316], [9.957, 8.483, 10.383], [12.711, 10.502, 4.505], [9.771, 13.688, 6.812], [7.179, 10.329, 12.994], [10.102, 7.221, 2.668], [1.185, 3.797, 1.288], [12.636, 6.546, 7.354], [1.846, 12.792, 0.464], [6.939, 9.71, 2.816], [1.584, 5.581, 8.725], [5.384, 13.426, 14.679], [2.611, 12.906, 8.611], [7.843, 6.025, 8.335], [10.989, 10.478, 0.243], [0.372, 9.619, 6.805], [14.068, 6.387, 3.721], [14.22, 0.526, 2.278], [6.857, 5.916, 12.558], [4.791, 0.789, 5.788], [8.04, 3.968, 4.082], [12.888, 10.925, 10.361], [12.669, 6.005, 14.69], [4.422, 12.897, 3.536], [9.637, 1.32, 2.54], [6.017, 1.809, 12.631], [8.063, 1.939, 9.837], [3.856, 8.554, 13.68], [1.298, 5.296, 12.607], [8.158, 12.67, 10.014], [4.47, 10.45, 9.91], [10.61, 4.85, 11.028], [5.327, 2.427, 1.599]]}}, "run_times": ["melt and quench on a learned NEP in LAMMPS, and an anneal on PET-MAD-S 1.6, 6 runs (98 to 102 atoms): 1,579 to 1,955 s each on 4 vCPUs (AMD EPYC).", "r²SCAN+rVV10 relaxation in VASP, 6 runs (98 to 102 atoms): 639 to 2,385 s each on 16 vCPUs (AMD EPYC, Intel Xeon).", "r²SCAN response to a field in VASP, with no result, 3 runs: 115 to 11,904 s each on 16 vCPUs (AMD EPYC).", "r²SCAN+rVV10 elastic constants in VASP, 6 runs (98 to 102 atoms): 1,189 to 2,762 s each on 16 vCPUs (AMD EPYC).", "HSE06 levels in VASP, 4 runs (98 to 102 atoms): 161 to 218 s each on 16 vCPUs (AMD EPYC).", "r²SCAN optical spectrum in VASP, 4 runs (98 to 102 atoms): 479 to 722 s each on 16 vCPUs (AMD EPYC, Intel Xeon).", "r²SCAN response to a field in VASP (98 atoms): 5,322 s on 16 vCPUs (AMD EPYC).", "r²SCAN+rVV10 force constants in VASP (98 atoms): 569 s on 16 vCPUs (Intel Xeon)."]}